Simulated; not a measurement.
{"formula": "NiRuIr4", "space_group": "Pmmm", "property": "Bader charges", "method": {"name": "r²SCAN, with Bader's analysis of the density", "program": "our DFT code", "known_error": "In our tests on over 100 crystals, our DFT code's and VASP's mean charges of an element differed by 0.01 e in the median, and by about 0.3 e at most, in perchlorates, where our DFT code's match a calculation with all the electrons."}, "notes": ["A Bader charge is not an oxidation state: in a salt it's usually smaller, and in an alloy it also counts how the atoms share the space.", "Our own script averages the atoms' charges, and gives any maximum of the density on a bond between two like atoms of a non-metal or metalloid to those atoms.", "Electrons between the atoms, as in an electride, count as an atom's unless the density has a maximum there.", "The values leave out spin–orbit coupling."], "caution": "The crystal's structure or ground state is in some doubt; see the notes after the results.", "structure": {"cell": {"a": 2.696, "b": 3.78, "c": 7.973}, "sites": [["Ni", "1a", 0, 0, 0], ["Ru", "1h", 0.5, 0.5, 0.5], ["Ir", "2q", 0, 0, 0.3305], ["Ir", "2t", 0.5, 0.5, 0.1614]], "relaxed_in": "r²SCAN", "starting_structure": "a calculated one from the Alexandria database"}, "values": {"mean_charges_e": {"Ni": 0.3, "Ru": 0.28, "Ir": -0.14}, "mean_basin_volumes_Å3": {"Ni": 9.8, "Ru": 12.5, "Ir": 14.7}}, "ground_state": {"method": "r²SCAN", "program": "our DFT code", "energy_above_hull_meV_per_atom": 39, "magnetic_order": "antiferromagnetic", "kind_of_order_is_decided_in_this_method": false}, "notes_on_the_results": {"notes": ["The remaining notes are on the crystal's structure and ground state.", "The magnetic order is undecided, since the lowest states are too close to rank with confidence. Only some starts reach its moments, and DFT often gives such a metal moments that the real one lacks, so this one's may not be real.", "The moments vanish in a run with spin–orbit coupling, so the magnetic order that is given may exist only without it."]}, "run_times": {"this_property": ["Our DFT code, r²SCAN single point with Bader charges (12 atoms, 720 k-points, spin-polarised): 53 s on 16 vCPUs (AMD EPYC)."]}}